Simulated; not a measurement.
{"formula": "Ti3VNi12", "space_group": "P4/mmm", "property": "Bader charges", "method": {"name": "r²SCAN, with Bader's analysis of the density", "program": "our DFT code", "known_error": "In our tests on over 100 crystals, our DFT code's and VASP's mean charges of an element differed by 0.01 e in the median, and by about 0.3 e at most, in perchlorates, where our DFT code's match a calculation with all the electrons."}, "notes": ["Sites are numbered by element in the order of the structure's list, and are given only where an element's atoms differ by 0.05 e or more.", "A Bader charge is not an oxidation state: in a salt it's usually smaller, and in an alloy it also counts how the atoms share the space.", "Our own script averages the atoms' charges, and gives any maximum of the density on a bond between two like atoms of a non-metal or metalloid to those atoms.", "Electrons between the atoms, as in an electride, count as an atom's unless the density has a maximum there.", "The remaining notes are on the crystal's structure and ground state.", "r²SCAN can give a metal moments that are too large, or that the real one lacks, and can choose the wrong order."], "caution": "The crystal's structure or ground state is in some doubt; see the notes after the results.", "values": {"mean_charges_e": {"Ti": 1.46, "V": 1.14, "Ni": -0.46}, "charges_of_unlike_sites_e": {"Ni1": -0.49, "Ni2": -0.4, "Ni3": -0.49, "Ni4": -0.48, "Ni5": -0.43}, "mean_basin_volumes_Å3": {"Ti": 8.8, "V": 9.4, "Ni": 12.1}}, "structure": {"cell": {"a": 3.559, "c": 14.282}, "sites": [["Ti", "1a", 0, 0, 0], ["Ti", "2g", 0, 0, 0.2514], ["V", "1b", 0, 0, 0.5], ["Ni", "1c", 0.5, 0.5, 0], ["Ni", "1d", 0.5, 0.5, 0.5], ["Ni", "2h", 0.5, 0.5, 0.2506], ["Ni", "4i", 0, 0.5, 0.1253], ["Ni", "4i", 0, 0.5, 0.3757]], "relaxed_in": "r²SCAN", "starting_structure": "a calculated one from the Alexandria database"}, "ground_state": {"method": "r²SCAN", "program": "our DFT code", "energy_above_hull_meV_per_atom": 34, "magnetic_order": "ferromagnetic", "kind_of_order_is_decided_in_this_method": false}, "notes_on_the_results": {"notes": ["The remaining notes are on the crystal's structure and ground state.", "The magnetic order is undecided, since the lowest states are too close to rank with confidence."]}, "run_times": {"this_property": ["Our DFT code, r²SCAN single point with Bader charges (16 atoms, 1,352 k-points, spin-polarised): 1.9 min on 16 vCPUs (AMD EPYC)."]}}